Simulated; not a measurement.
{"formula": "Ga2AlTe3", "space_group": "C2/m", "property": "band gap", "method": {"name": "HSE06, without phonons or spin–orbit coupling, but for the values that name the coupling", "program": "dft", "known_error": "In our tests on 150 semiconductors to which it gave 1 to 4 eV, HSE06 missed the measured gap by 0.3 eV on average, and was up to about 1 eV too narrow in ionic ones."}, "notes": ["HSE06's band edges were sought on its k-mesh, at points where the ground state's bands lie at or near their edges, and where its own levels pointed to a narrower gap. So a place that symmetry doesn't fix is usually taken from those bands, and is only rough.", "The change that spin–orbit coupling makes to the gap is from HSE06 made self-consistent with it.", "In our tests on 16 gaps under 4 eV, HSE06 with the coupling was 0.2 eV narrower than measured on average, and it can be 1 eV narrower in an ionic crystal.", "Coordinates of k are in the reciprocal axes of the conventional cell."], "structure": {"cell": {"a": 17.788, "b": 4.083, "c": 10.621, "beta": 106.38}, "sites": [["Ga", "4i", 0.0637, 0, 0.081], ["Ga", "4i", 0.2614, 0, 0.6909], ["Al", "4i", 0.3658, 0, 0.5793], ["Te", "4i", 0.0401, 0, 0.3223], ["Te", "4i", 0.3384, 0, 0.3226], ["Te", "4i", 0.345, 0, 0.9446]], "relaxed_in": "r²SCAN+rVV10", "starting_structure": "a calculated one from the Open Quantum Materials Database"}, "values": {"band_gap_eV": 1.93, "gap_type": "indirect", "valence_top_at": "zone-boundary point k = (1, 0, −0.5)", "conduction_bottom_at": "near k = (0.67, 0, 0.22)", "least_direct_gap_eV": 2.01, "least_direct_gap_at": "near k = (0.69, 0, 0.18)", "band_gap_with_spin_orbit_eV": 1.87, "least_direct_gap_with_spin_orbit_eV": 1.94}, "ground_state": {"method": "r²SCAN+rVV10", "program": "dft", "energy_above_hull_meV_per_atom": 0, "band_gap_eV": 1.56, "band_gap_with_spin_orbit_eV": 1.51, "magnetic_order": "none"}, "notes_on_the_results": {"notes": ["At their nearest, the two edges' k-points lie 0.24 Å⁻¹ apart."]}, "run_times": {"this_property": ["HSE06 single point with band energies, 2 runs (12 atoms): 18 s (15 k-points, bands at 3 k-points) and 44 s (36 k-points, bands at 7 k-points) on 16 vCPUs (AMD EPYC).", "HSE06+SOC single point with band energies (12 atoms, 15 k-points, bands at 3 k-points): 90 s on 32 vCPUs (AMD EPYC).", "Together these used 65 vCPU-minutes."]}}